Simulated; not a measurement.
{"formula": "Pd6Si5", "space_group": "P2_1/m", "property": "relaxed structure and formation energy", "method": {"name": "r²SCAN", "program": "dft", "known_error": "On alloys and other crystals with few anions or none in our tests, it missed measured formation enthalpies by 0.05 eV per atom and volumes by 1.5% on average. Its competing phases and elements may have used any of our builds. Put on one zero, their energies agreed within 0.13 meV per atom in nine of ten, but about one magnetic run in fifty ended in another state."}, "notes": ["A learned potential took the relaxation's first steps, and DFT finished it. No distortion of lower symmetry was looked for, except any that an order of spins or orbitals brings, so the crystal may be unstable against one.", "The hull is built from a list of measured and predicted phases of these elements, in the same method. Most of those were relaxed by a learned potential and then loosely by DFT, which in a few left the potential's cell as it was.", "In our tests the cohesive energies of 22 transition metals missed by 0.4 eV per atom on average, and a compound carries its elements' errors in proportion.", "The states at the Fermi level are averaged over about 0.1 eV.", "A label such as Pd1 counts that element's sites, in the structure's order.", "The formation energy is relative to fcc Pd (ferromagnetic in r²SCAN, unlike the real metal; the moments lower that metal by about 10 meV per Pd atom) and diamond Si.", "Our list of phases has no other structure of this formula, so none was compared."], "values": {"formation_energy_eV_per_atom": -0.533, "energy_above_hull_meV_per_atom": 26, "cohesive_energy_eV_per_atom": 4.89, "band_gap_eV": 0.0, "states_at_fermi_level_per_eV_per_atom": 0.19, "unenhanced_sommerfeld_coefficient_mJ_per_K2_per_mol_of_atoms": 0.46, "density_g_per_cm3": 7.86, "volume_Å3_per_atom": 14.97, "magnetic_order": "none", "dimensions_of_bonding": 3, "is_polar": false, "nearest_neighbours_Å": {"Pd–Si": 2.34}, "neighbours": {"Pd1": "5 Si (4 at 2.35 to 2.40 and 1 at 2.83 Å) and 5 Pd (2 at 2.82, 2 at 2.88 and 1 at 2.97 Å)", "Pd2": "5 Si (1 at 2.34, 2 at 2.49 and 2 at 2.64 Å) and 6 Pd at 2.85 to 2.97 Å", "Pd3 and Pd4": "6 Si at 2.47 to 2.59 Å and 4 Pd at 2.74 to 2.94 Å", "Pd5": "5 Si (2 at 2.41, 2 at 2.45 and 1 at 3.02 Å) and 5 Pd (1 at 2.83, 2 at 2.90 and 2 at 2.91 Å)", "Pd6": "5 Si (2 at 2.44, 2 at 2.50 and 1 at 2.52 Å) and 4 Pd (1 at 2.74, 1 at 2.81 and 2 at 2.91 Å)", "Si1": "6 Pd at 2.41 to 2.53 Å and 2 Si at 2.71 Å", "Si2": "6 Pd (5 at 2.40 to 2.59 and 1 at 3.02 Å) and 3 Si (1 at 2.82 and 2 at 2.92 Å)", "Si3 and Si4": "7 Pd at 2.34 to 2.83 Å", "Si5": "6 Pd at 2.35 to 2.49 Å and 1 Si at 2.82 Å"}, "lowest_mixture_of_other_formulas": [{"formula": "Pd2Si", "space_group": "P-62m", "share_of_atoms": 0.818, "formation_energy_eV_per_atom": -0.683, "structure_is_from": "the Materials Project"}, {"formula": "Si", "share_of_atoms": 0.182}], "energy_above_that_mixture_meV_per_atom": 26}, "structure": {"cell": {"a": 6.273, "b": 3.379, "c": 15.561, "beta": 93.54}, "sites": [["Pd", "2e", 0.0157, 0.25, 0.0726], ["Pd", "2e", 0.3549, 0.25, 0.948], ["Pd", "2e", 0.5117, 0.25, 0.7802], ["Pd", "2e", 0.6909, 0.25, 0.4967], ["Pd", "2e", 0.7839, 0.25, 0.3211], ["Pd", "2e", 0.8384, 0.25, 0.6708], ["Si", "2e", 0.0569, 0.25, 0.4373], ["Si", "2e", 0.1747, 0.25, 0.2169], ["Si", "2e", 0.4497, 0.25, 0.62], ["Si", "2e", 0.7221, 0.25, 0.9275], ["Si", "2e", 0.735, 0.25, 0.1662]], "relaxed_in": "r²SCAN", "before_relaxation": {"source": "a guess, made by putting other elements into another crystal's structure, and relaxing or resizing it with learned potentials", "space_group": "P2_1/m", "cell": {"a": 6.27, "b": 3.366, "c": 15.64, "beta": 94.07}, "sites": [["Pd", "2e", 0.0118, 0.25, 0.072], ["Pd", "2e", 0.3565, 0.25, 0.9476], ["Pd", "2e", 0.5176, 0.25, 0.7814], ["Pd", "2e", 0.6899, 0.25, 0.497], ["Pd", "2e", 0.7798, 0.25, 0.3215], ["Pd", "2e", 0.8431, 0.25, 0.6715], ["Si", "2e", 0.0557, 0.25, 0.4389], ["Si", "2e", 0.1642, 0.25, 0.2174], ["Si", "2e", 0.4563, 0.25, 0.62], ["Si", "2e", 0.7241, 0.25, 0.9282], ["Si", "2e", 0.7338, 0.25, 0.1675]]}}, "notes_on_the_results": {"notes": ["The relaxed crystal is itself among the listed phases, one built by analogy with a form of Pt₆Si₅.", "No lower state came from starting with parallel spins."]}, "run_times": {"relaxation_and_ground_state": ["The learned potential PET-MAD, first guess at the structure, which DFT may not use (22 atoms): 13 s on 4 vCPUs (AMD EPYC).", "r²SCAN single point (22 atoms, 30 k-points, spin-polarised): 30 s on 4 vCPUs (AMD EPYC).", "r²SCAN single point, 4 runs (22 atoms): from 9 s (108 k-points, light settings) to 19 s (280 k-points) on 16 vCPUs (AMD EPYC), summing to 62 s.", "r²SCAN relaxation, 2 runs (22 atoms): 23 s (120 k-points, 6 steps) and 37 s (280 k-points, 5 steps) on 16 vCPUs (AMD EPYC).", "r²SCAN single point with band energies (22 atoms, 140 k-points, bands at 211 k-points): 32 s on 16 vCPUs (AMD EPYC).", "Together these used 44 vCPU-minutes."]}}